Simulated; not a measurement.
{"formula": "Lu2O2S", "space_group": "P-3m1", "property": "Seebeck coefficient against doping and temperature", "of": {"carriers": "electrons"}, "method": {"name": "Boltzmann equation at a constant relaxation time, on r²SCAN's bands with spin–orbit coupling", "program": "The DFT code and BoltzTraP2 26.3.1", "known_error": "In our only tests with gaps over 1 eV in r²SCAN, on three oxides and TiCoSb, whose gaps reach 2.2 eV, it fell short of all 14 measured coefficients, typically by a third."}, "notes": ["BoltzTraP2 interpolated the bands from 132 k-points that symmetry leaves distinct, and misses further points near the edges by about 1 meV.", "Each mass is that of one parabolic band with as many electrons and the same conductivity or Seebeck coefficient.", "The values without an axis are for grains of all orientations side by side.", "While one sign of carrier conducts, the coefficient depends on how the relaxation time changes with energy, and not on its length. The second set of values has scattering in proportion to the density of states, which in doped crystals missed measurements by more, nearly always falling short, and sometimes had the wrong sign.", "The highest power factor is sought among the dopings of 10¹⁷ to 10²¹ per cm³ that give the coefficient the carriers' own sign, and leave the Fermi level within 0.5 eV of the gap.", "Doping only moves the Fermi level in the static crystal's bands, which is crude at 10²¹ per cm³. Phonon drag and polarons are left out, and whether the crystal can be so doped or so heated isn't calculated.", "The remaining notes are on the crystal's structure and ground state.", "The gap in r²SCAN is typically 20 to 30% too narrow, by our tests."], "values": {"net_doping_per_cm3": [1e+18, 1e+19, 1e+20, 1e+21], "seebeck_coefficient_microvolt_per_K": {"300 K": [-524, -328, -149, -41], "600 K": [-618, -421, -230, -82], "900 K": [-676, -478, -284, -120]}, "seebeck_coefficient_with_scattering_by_density_of_states_microvolt_per_K": {"300 K": [-462, -268, -106, -17], "600 K": [-559, -362, -176, -34], "900 K": [-612, -414, -222, -57]}, "seebeck_coefficient_by_axis_microvolt_per_K": {"a": {"300 K": [-523, -327, -149, -40], "600 K": [-617, -419, -228, -79], "900 K": [-672, -474, -280, -113]}, "c": {"300 K": [-526, -330, -151, -44], "600 K": [-622, -425, -234, -90], "900 K": [-684, -486, -292, -132]}}, "conductivity_over_relaxation_time_1e18_per_ohm_m_s": {"300 K": [0.042, 0.42, 4.2, 36], "600 K": [0.04, 0.4, 4.0, 35], "900 K": [0.038, 0.38, 3.8, 33]}, "conductivity_over_relaxation_time_by_axis_1e18_per_ohm_m_s": {"a": {"300 K": [0.045, 0.45, 4.5, 38], "600 K": [0.043, 0.43, 4.2, 36], "900 K": [0.04, 0.4, 3.9, 34]}, "c": {"300 K": [0.036, 0.36, 3.6, 33], "600 K": [0.035, 0.35, 3.5, 32], "900 K": [0.034, 0.34, 3.4, 32]}}, "fermi_level_above_the_conduction_band_bottom_eV": {"300 K": [-0.09, -0.03, 0.05, 0.26], "600 K": [-0.24, -0.12, 0.02, 0.25], "900 K": [-0.41, -0.23, -0.04, 0.22]}, "conductivity_mass_in_electron_masses": {"300 K": [0.67, 0.67, 0.68, 0.77], "600 K": [0.7, 0.7, 0.71, 0.8], "900 K": [0.74, 0.74, 0.75, 0.85]}, "seebeck_mass_in_electron_masses": {"300 K": [1.3, 1.3, 1.3, 1.4], "600 K": [1.3, 1.3, 1.3, 1.4], "900 K": [1.4, 1.4, 1.4, 1.5]}, "highest_power_factor_over_relaxation_time_1e10_W_per_m_K2_s": {"300 K": 9.4, "600 K": 26, "900 K": 48}, "doping_at_that_power_factor_per_cm3": {"300 K": 1e+20, "600 K": 4e+20, "900 K": 8e+20}, "seebeck_coefficient_at_that_power_factor_microvolt_per_K": {"300 K": -127, "600 K": -133, "900 K": -130}, "gap_of_these_bands_eV": 3.42}, "structure": {"cell": {"a": 3.699, "c": 6.479}, "sites": [["Lu", "2d", "1/3", "2/3", 0.283], ["O", "2d", "1/3", "2/3", 0.6294], ["S", "1a", 0, 0, 0]], "relaxed_in": "r²SCAN", "starting_structure": "a calculated one from the Materials Project"}, "ground_state": {"method": "r²SCAN", "program": "dft", "energy_above_hull_meV_per_atom": 0, "magnetic_order": "none"}, "notes_on_the_results": {"notes": ["The bands have a gap of 3.42 eV, against a gap of 3.48 eV without spin–orbit coupling.", "Within 0.3 eV of their bottom, the conduction bands have minima at K (2 valleys) and at Γ (one valley, 0.03 eV higher). Valleys with a barrier of under 15 meV between them count as one."]}, "run_times": {"this_property": ["r²SCAN+SOC single point with band energies, 2 runs (5 atoms, 144 k-points): 6 s (bands at 3 k-points) and 14 s (bands at 69 k-points) on 4 vCPUs (AMD EPYC).", "r²SCAN+SOC single point with band energies (5 atoms, 144 k-points, bands at 96 k-points): 8 s on 16 vCPUs (AMD EPYC).", "BoltzTraP2, band interpolation and Boltzmann transport (5 atoms, 4 bands, 132 irreducible k-points): 5 s on 4 vCPUs (AMD EPYC).", "BoltzTraP2, band interpolation and search for valleys (5 atoms, 4 bands, 132 irreducible k-points): 4 s on 4 vCPUs (AMD EPYC).", "Together these used 4.1 vCPU-minutes."]}}